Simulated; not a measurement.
{"formula": "Sr2YRuO6", "space_group": "Fm-3m", "property": "electric field gradients and quadrupole couplings", "method": {"name": "r²SCAN", "program": "dft", "known_error": "In our tests on 74 crystals, none a known magnet or with a U, 83 quadrupole couplings lay typically 10% from the measured ones, but small ones can be far off, and in four salts with nearly degenerate d orbitals Fe's Mössbauer splittings were mostly 1.6 to 3 times too large."}, "notes": ["The gradients are for atoms at rest. Vzz is the tensor's principal value of largest size. A coupling is the size of eQVzz/h, for the isotope's tabulated quadrupole moment Q (Stone, IAEA, INDC(NDS)-0833, 2021).", "The gradients are those of the magnetic state, whose order, uneven filling of the orbitals or slight distortion can give a site a gradient or an asymmetry that the structure's symmetry forbids. Where it makes a site's atoms differ, the largest is given. An NQR line leaves out the hyperfine field of that order, which would split it.", "The remaining notes are on the crystal's structure and ground state.", "r²SCAN can choose the wrong magnetic order, or give one to a crystal that really has none."], "caution": "The crystal's structure or ground state is in some doubt; see the notes after the results.", "structure": {"cell": {"a": 8.223}, "sites": [["Sr", "8c", 0.25, 0.25, 0.25], ["Y", "4a", 0, 0, 0], ["Ru", "4b", 0.5, 0.5, 0.5], ["O", "24e", 0.265, 0, 0]], "relaxed_in": "r²SCAN", "starting_structure": "a guess, made by putting other elements into a known structure and scaling its cell"}, "values": {"sites": {"Sr": {"Vzz_1e21_V_per_m2": 0.053, "asymmetry": 0.0, "isotope": "87Sr", "quadrupole_coupling_size_MHz": 0.392, "highest_NQR_line_MHz": 0.065}, "Y": {"Vzz_1e21_V_per_m2": -0.177, "asymmetry": 0.0}, "Ru": {"Vzz_1e21_V_per_m2": -0.179, "asymmetry": 0.0, "isotope": "101Ru", "quadrupole_coupling_size_MHz": 1.99, "highest_NQR_line_MHz": 0.598}, "O": {"Vzz_1e21_V_per_m2": 4.09, "asymmetry": 0.06, "Vzz_axis": "along ⟨100⟩ (towards a neighbouring Ru)", "isotope": "17O", "quadrupole_coupling_size_MHz": 2.53, "highest_NQR_line_MHz": 0.76}}}, "ground_state": {"method": "r²SCAN", "program": "dft", "energy_above_hull_meV_per_atom": 38, "magnetic_order": "antiferromagnetic"}, "notes_on_the_results": {"notes": ["Among the atoms of O, Vzz lies along 3 different directions.", "By Löwdin's projections, O's p orbital along the axis of Vzz holds 1.57 electrons, and the two across it 1.70 each on average. These counts move charge from anions to cations, so they compare only between sites with like neighbours, and to about 0.03 electron. In our tests an imbalance of under 0.2 electron followed the gradient poorly.", "The remaining notes are on the crystal's structure and ground state.", "The crystal lies 38 meV per atom above another structure of this formula, one from the Materials Project in space group P2_1/c.", "Without a U, the gap in r²SCAN of a compound with moments on an open d shell can be several times too narrow.", "The ground state leaves out spin–orbit coupling, which is strong on Ru, and can change or remove the moments, and with them the order and any gap."]}, "run_times": {"this_property": ["r²SCAN single point with electric field gradients (20 atoms, 150 k-points, spin-polarised): 19 s on 16 vCPUs (AMD EPYC).", "r²SCAN single point (20 atoms, 150 k-points, spin-polarised): 22 s on 16 vCPUs (AMD EPYC).", "Together these used 11 vCPU-minutes."]}}